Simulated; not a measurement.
{"formula": "BaVO(H2PO4)(PO4)·H2O", "space_group": "P2_1/c", "property": "electric field gradients and quadrupole couplings", "method": {"name": "r²SCAN+U (U = 1 eV on V)", "program": "dft", "known_error": "In our tests on 74 crystals, none a known magnet or with a U, 83 quadrupole couplings lay typically 10% from the measured ones, but small ones can be far off, and in four salts with nearly degenerate d orbitals Fe's Mössbauer splittings were mostly 1.6 to 3 times too large."}, "notes": ["The gradients are for atoms at rest. Vzz is the tensor's principal value of largest size. A coupling is the size of eQVzz/h, for the isotope's tabulated quadrupole moment Q (Stone, IAEA, INDC(NDS)-0833, 2021). A site's number counts its element's sites in the structure's order.", "The gradients are those of the magnetic state, whose order, uneven filling of the orbitals or slight distortion can give a site a gradient or an asymmetry that the structure's symmetry forbids. Where it makes a site's atoms differ, the largest is given. An NQR line leaves out the hyperfine field of that order, which would split it.", "Our tests had no ²H. Where water or a CH₃, NH₃ or NH₄ group turns, a measured coupling is an average, and can be far smaller.", "The remaining notes are on the crystal's structure and ground state.", "r²SCAN+U can choose the wrong magnetic order, or give one to a crystal that really has none.", "A U can give moments to a compound with one d electron that really has none, as it does the metal SrVO₃, and VO₂, whose ions really pair."], "caution": "Some of these results are doubtful; see the notes after them.", "structure": {"cell": {"a": 10.879, "b": 6.415, "c": 13.975, "beta": 127.23}, "sites": [["Ba", "4e", 0.2058, 0.1393, 0.0525], ["V", "4e", 0.1855, 0.0167, 0.3175], ["H", "4e", 0.0698, 0.6651, 0.9506], ["H", "4e", 0.1408, 0.6432, 0.0859], ["H", "4e", 0.3614, 0.6603, 0.4727], ["H", "4e", 0.38, 0.5833, 0.2262], ["P", "4e", 0.1595, 0.5026, 0.2632], ["P", "4e", 0.4622, 0.6182, 0.1148], ["O", "4e", 0.0172, 0.0127, 0.337], ["O", "4e", 0.0737, 0.0114, 0.1729], ["O", "4e", 0.0881, 0.743, 0.0186], ["O", "4e", 0.2005, 0.1785, 0.8503], ["O", "4e", 0.2166, 0.7014, 0.3416], ["O", "4e", 0.2345, 0.0256, 0.7], ["O", "4e", 0.3276, 0.0153, 0.52], ["O", "4e", 0.3815, 0.0323, 0.3374], ["O", "4e", 0.4379, 0.6542, 0.5633], ["O", "4e", 0.4675, 0.6479, 0.2293]], "relaxed_in": "r²SCAN+U (U = 1 eV on V)", "starting_structure": "a calculated one from the Materials Project"}, "values": {"sites": {"Ba": {"Vzz_1e21_V_per_m2": -7.77, "asymmetry": 0.78, "isotope": "137Ba", "quadrupole_coupling_size_MHz": 44.3, "highest_NQR_line_MHz": 24.3}, "V": {"Vzz_1e21_V_per_m2": 4.35, "asymmetry": 0.16, "Vzz_axis": "towards a neighbouring O", "isotope": "51V", "quadrupole_coupling_size_MHz": 5.47, "highest_NQR_line_MHz": 1.17}, "H1": {"Vzz_1e21_V_per_m2": 3.35, "asymmetry": 0.11, "isotope": "2H", "quadrupole_coupling_size_MHz": 0.232, "highest_NQR_line_MHz": 0.18}, "H2": {"Vzz_1e21_V_per_m2": 3.13, "asymmetry": 0.12, "isotope": "2H", "quadrupole_coupling_size_MHz": 0.216, "highest_NQR_line_MHz": 0.169}, "H3": {"Vzz_1e21_V_per_m2": 2.4, "asymmetry": 0.18, "isotope": "2H", "quadrupole_coupling_size_MHz": 0.166, "highest_NQR_line_MHz": 0.132}, "H4": {"Vzz_1e21_V_per_m2": 2.29, "asymmetry": 0.14, "isotope": "2H", "quadrupole_coupling_size_MHz": 0.158, "highest_NQR_line_MHz": 0.124}, "P1": {"Vzz_1e21_V_per_m2": -1.01, "asymmetry": 0.55}, "P2": {"Vzz_1e21_V_per_m2": -3.08, "asymmetry": 0.43}, "O1": {"Vzz_1e21_V_per_m2": 9.12, "asymmetry": 0.33, "isotope": "17O", "quadrupole_coupling_size_MHz": 5.64, "highest_NQR_line_MHz": 1.66}, "O2": {"Vzz_1e21_V_per_m2": -2.14, "asymmetry": 0.42, "isotope": "17O", "quadrupole_coupling_size_MHz": 1.33, "highest_NQR_line_MHz": 0.385}, "O3": {"Vzz_1e21_V_per_m2": -11.7, "asymmetry": 0.88, "isotope": "17O", "quadrupole_coupling_size_MHz": 7.23, "highest_NQR_line_MHz": 1.95}, "O4": {"Vzz_1e21_V_per_m2": 9.25, "asymmetry": 0.56, "isotope": "17O", "quadrupole_coupling_size_MHz": 5.73, "highest_NQR_line_MHz": 1.63}, "O5": {"Vzz_1e21_V_per_m2": 9.57, "asymmetry": 0.52, "isotope": "17O", "quadrupole_coupling_size_MHz": 5.93, "highest_NQR_line_MHz": 1.7}, "O6": {"Vzz_1e21_V_per_m2": 8.67, "asymmetry": 0.13, "isotope": "17O", "quadrupole_coupling_size_MHz": 5.37, "highest_NQR_line_MHz": 1.61}, "O7": {"Vzz_1e21_V_per_m2": 8.64, "asymmetry": 0.41, "isotope": "17O", "quadrupole_coupling_size_MHz": 5.35, "highest_NQR_line_MHz": 1.56}, "O8": {"Vzz_1e21_V_per_m2": 10.0, "asymmetry": 0.13, "isotope": "17O", "quadrupole_coupling_size_MHz": 6.2, "highest_NQR_line_MHz": 1.85}, "O9": {"Vzz_1e21_V_per_m2": 10.9, "asymmetry": 0.86, "isotope": "17O", "quadrupole_coupling_size_MHz": 6.77, "highest_NQR_line_MHz": 1.83}, "O10": {"Vzz_1e21_V_per_m2": 11.6, "asymmetry": 0.84, "isotope": "17O", "quadrupole_coupling_size_MHz": 7.19, "highest_NQR_line_MHz": 1.95}}}, "ground_state": {"method": "r²SCAN+U", "program": "dft", "energy_above_hull_meV_per_atom": 0, "magnetic_order": "ferromagnetic", "kind_of_order_is_decided_in_this_method": false}, "notes_on_the_results": {"notes": ["By Löwdin's projections, V's d orbitals hold 3.17 electrons, and dxy + dx²−y² − (dxz + dyz)/2 − dz² is +0.34, with z along the axis of Vzz. These counts move charge from anions to cations, so they compare only between sites with like neighbours, and to about 0.03 electron. A positive imbalance makes Vzz more positive, but uneven p orbitals, which aren't counted, often outweigh it.", "Where the asymmetry is near 1, Vzz's sign and axis say little.", "The remaining notes are on the crystal's structure and ground state.", "The magnetic order is undecided, since the lowest states are too close to rank with confidence.", "The electrons with a U may settle in several states, and this is the lowest that a search found in this cell."]}, "run_times": {"this_property": ["r²SCAN+U single point with electric field gradients (72 atoms, 72 k-points, spin-polarised): 2.2 min on 16 vCPUs (AMD EPYC).", "r²SCAN+U single point (72 atoms, 72 k-points, spin-polarised): 4.0 min on 16 vCPUs (AMD EPYC).", "Together these used 99 vCPU-minutes."]}}